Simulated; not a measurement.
{"formula": "SrBi2SnO6", "space_group": "R3", "property": "lattice thermal conductivity", "of": {"temperature_K": 600}, "method": {"name": "the phonons' Boltzmann equation with three-phonon, four-phonon and isotope scattering, and wave-like tunnelling between branches, on forces from r²SCAN", "program": "The DFT code, phono3py 4.13 and FourPhonon 1.3, with our own scripts for the force constants", "known_error": "In our tests near 300 K, some in PBEsol, crystals that were too anharmonic for this method or had imaginary modes came out at 0.3 to 4 times the measured value."}, "notes": ["The crystal is taken as perfectly ordered, and any mixing of its elements on one kind of site, as in a solid solution, would usually lower the conductivity, and greatly if their masses differ widely.", "An element's sites are numbered in the order in which the structure lists them.", "Wavevectors q are in the reciprocal axes of the conventional cell.", "The vibrations are calculated without spin–orbit coupling, which can shift them with such heavy atoms.", "The remaining notes are on the crystal's structure and ground state.", "With spin–orbit coupling a gap in r²SCAN is usually too narrow, so it needn't be nearer the real one than the gap without."], "caution": "Some of these results are doubtful; see the notes after them.", "values": {"conductivity_W_per_m_K": null}, "structure": {"cell": {"a": 6.002, "c": 15.032}, "sites": [["Sr", "3a", 0, 0, 0], ["Bi", "3a", 0, 0, 0.2215], ["Bi", "3a", 0, 0, 0.7227], ["Sn", "3a", 0, 0, 0.5153], ["O", "9b", 0.0041, 0.4045, 0.7881], ["O", "9b", 0.0768, 0.6665, 0.281]], "relaxed_in": "r²SCAN", "starting_structure": "a calculated one from the Alexandria database"}, "ground_state": {"method": "r²SCAN", "program": "dft", "energy_above_hull_meV_per_atom": 87, "magnetic_order": "none"}, "notes_on_the_results": {"notes": ["The conductivity isn't settled, since at 600 K the calculated widths of its phonons are on average 17.5% of their frequencies, counting none as over 100%, and we trust this perturbation theory only up to 8%. The fitted force constants give no imaginary phonon.", "The solution itself came to 1.11 W/(m K), as a mean over directions. That and the figures below may be far off, and count as no values. In our tests, crystals that were too anharmonic mostly came out at 0.4 to 0.9 times their measured conductivities, but CuI at 4 times. The force constants were fitted to the forces in 142 randomly displaced supercells, with Born charges found by perturbation theory with r²SCAN.", "By direction, the solution came to 1.17 W/(m K) in the plane of a and b, and 1.00 along c.", "The heat capacity is 2.53 MJ/(m³ K). In displacements as large as classical thermal motion's, the cubic forces are 23% of the harmonic ones. The strongest bonds set that figure, which says little of a loosely held atom. Over all the modes, most of which carry little heat, the phonons' widths are on average 17.5% of their frequencies. Four-phonon collisions make 26% of the scattering of those that carry the heat.", "Half of the heat is carried by phonons below 42 cm⁻¹, and nine tenths below 234, in a spectrum that reaches 592. Half is carried by free paths of over 2.3 nm, in modes that hold 1.2% of the heat capacity. Half is carried by phonons that are faster than 1.9 km/s, and half by those that live longer than 1.1 ps. These medians follow whichever modes still carry the heat, so more scattering can raise them.", "By frequency, in steps of 50 cm⁻¹ from zero, the shares of the heat are 58, 16, 9, 5, 3, 2, 2 and 1%, with 5% above 400. By branch, counted from the lowest at each wavevector, the first 6 carry 20, 29, 18, 1, 1 and 4%, and the other 24 together 26%.", "These are the 8 modes with the largest shares of the heat on this mesh of 729 wavevectors, each with its number of equivalent wavevectors, its frequency, speed and lifetime, and their joint share: branch 1 at q = (1/9, 0, 0), ×6, 9 cm⁻¹, 3.7 km/s, 3.7 ps, 5.2%; branch 2 at q = (1/9, 0, 0), ×6, 15 cm⁻¹, 2.3 km/s, 8.4 ps, 4.5%; branch 3 at q = (1/9, 0, 0), ×6, 30 cm⁻¹, 4.4 km/s, 1.7 ps, 3.4%; branch 2 at q = (1/9, 0, 1/3), ×6, 23 cm⁻¹, 2.1 km/s, 7.5 ps, 3.2%; branch 3 at q = (0, 0, 1/3), ×2, 25 cm⁻¹, 3.2 km/s, 7.3 ps, 3.0%; branch 3 at q = (0, 1/9, 1/3), ×6, 43 cm⁻¹, 4.0 km/s, 1.9 ps, 2.8%; branch 2 at q = (0, 1/9, 1/3), ×6, 20 cm⁻¹, 2.0 km/s, 5.7 ps, 2.2%; branch 2 at q = (1/9, 1/9, 0), ×6, 28 cm⁻¹, 2.1 km/s, 4.9 ps, 1.8%. The modes nearest Γ also stand for the longer waves that the mesh misses, so their shares, and those of the lowest frequencies, depend on the mesh. The four-phonon rates are sampled at random, so the lifetime and share of a mode that is scattered mostly that way can be far off.", "It would be 13% higher without four-phonon scattering, the same with one isotope of each element, and the same by relaxation times, which treat every collision as resisting the flow. Tunnelling between modes gives 67% of it, or 0.75 W/(m K), which is left out of the shares of the heat above. Our own correction for the longest sound waves, which phono3py's mesh samples poorly, gives 4% of the conductivity. In grains of 100 nm, whose walls scatter every phonon, it is 1.09 W/(m K), or 98% as much. That includes 0.75 W/(m K) of tunnelling, which was calculated again with the walls' scattering added to the modes' widths. Of the heat in those grains, tunnelling aside, half is carried below 43 cm⁻¹ and nine tenths below 250, and the lowest three branches carry 65%. With tunnelling, the conductivity within such a grain is 1.15 W/(m K) along a, 1.15 along b and 0.98 along c. Tunnelling isn't calculated again for the mean values without four-phonon scattering and with one isotope of each element, but is held at 0.75 W/(m K).", "By the fitted force constants, the lowest optical mode at Γ is 75 cm⁻¹, moving the atoms mostly perpendicular to c, with 77% of its kinetic energy on Bi (47% on Bi2 and 31% on Bi1), 10% on Sn and 10% on O; and the lowest mode of the waves that double the cell, at q = (0, 1/2, 1), is 25 cm⁻¹, moving the atoms mostly perpendicular to c, with 54% of its kinetic energy on Bi (50% on Bi2), 20% on O (11% on O2) and 18% on Sr. Under 40 cm⁻¹ the fit can be off by tens of cm⁻¹, and can hide a weak instability. A mode can be low because its atoms are heavy, so these shares needn't show which atom is held most loosely.", "At 600 K its phonons are strongly damped. Heat then also shifts their frequencies, which is left out, and can change the value by a third or more.", "Its harmonic spectrum, by frozen waves, leaves it unsettled whether any mode is imaginary. The lowest came out at 4i cm⁻¹ at q = (0, 1/2, 1).", "The remaining notes are on the crystal's structure and ground state.", "Without spin–orbit coupling, a wide gap in r²SCAN of an oxide of Bi is typically within about 10% of the measured edge of absorption."]}, "run_times": {"this_property": ["Drawing of randomly displaced supercells: 1 s on 4 vCPUs (AMD EPYC).", "r²SCAN single point, 132 runs: from 5 s (30 atoms, 4 k-points) to 28 s (40 atoms, 2×2×2 k-mesh) on 4 vCPUs, summing to 32 min.", "r²SCAN single point, 14 runs (50 atoms): from 7 s (2×2×2 k-mesh) to 16 s (12 k-points) on 16 vCPUs (AMD EPYC), summing to 2.3 min.", "r²SCAN DFPT permittivity and Born charges with their ground state (10 atoms, 4×4×4 k-mesh, further k-points of its own for the field's response): 10 s on 16 vCPUs (AMD EPYC).", "phono3py and FourPhonon, phonon Boltzmann transport with three-phonon scattering and randomly sampled four-phonon processes, after a fit of force constants to given forces (10 atoms, 729 three-phonon q-points): 3.8 min on 16 vCPUs (Intel Xeon).", "Together these used 3.8 vCPU-hours."]}}